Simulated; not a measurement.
{"formula": "Sr2InNpO6", "space_group": "P2_1/c", "property": "electric field gradients and quadrupole couplings", "method": {"name": "r²SCAN+U (U = 1 eV on Np)", "program": "dft", "known_error": "In our tests on 74 crystals, none a known magnet or with a U, 83 quadrupole couplings lay typically 10% from the measured ones, but small ones can be far off, and in four salts with nearly degenerate d orbitals Fe's Mössbauer splittings were mostly 1.6 to 3 times too large."}, "notes": ["The gradients are for atoms at rest. Vzz is the tensor's principal value of largest size. A coupling is the size of eQVzz/h, for the isotope's tabulated quadrupole moment Q (Stone, IAEA, INDC(NDS)-0833, 2021). A site's number counts its element's sites in the structure's order.", "Spin–orbit coupling is left out, which can move the gradients at and beside In and Np. In our tests it moved some heavy elements' by next to nothing, and Bi's in Bi₂Se₃ by over half.", "The gradients are those of the magnetic state, whose order, uneven filling of the orbitals or slight distortion can give a site a gradient or an asymmetry that the structure's symmetry forbids. Where it makes a site's atoms differ, the largest is given. An NQR line leaves out the hyperfine field of that order, which would split it.", "The remaining notes are on the crystal's structure and ground state.", "The ground state's moments on neptunium are the spins alone, without the orbital moments that spin–orbit coupling brings. The real moments on neptunium, and their order, may be quite different, or they may vanish.", "With spin–orbit coupling a gap in r²SCAN+U is usually too narrow, so it needn't be nearer the real one than the gap without.", "r²SCAN+U can choose the wrong magnetic order, or give one to a crystal that really has none."], "caution": "The crystal's structure or ground state is in some doubt; see the notes after the results.", "values": {"sites": {"Sr": {"Vzz_1e21_V_per_m2": -4.93, "asymmetry": 0.2, "isotope": "87Sr", "quadrupole_coupling_size_MHz": 36.4, "highest_NQR_line_MHz": 6.05}, "In": {"Vzz_1e21_V_per_m2": 2.44, "asymmetry": 0.71, "Vzz_axis": "at 77° to its shortest bond (to O)", "isotope": "115In", "quadrupole_coupling_size_MHz": 45.5, "highest_NQR_line_MHz": 7.27}, "Np": {"Vzz_1e21_V_per_m2": null}, "O1": {"Vzz_1e21_V_per_m2": 3.66, "asymmetry": 0.6, "isotope": "17O", "quadrupole_coupling_size_MHz": 2.26, "highest_NQR_line_MHz": 0.64}, "O2": {"Vzz_1e21_V_per_m2": 3.58, "asymmetry": 0.2, "isotope": "17O", "quadrupole_coupling_size_MHz": 2.22, "highest_NQR_line_MHz": 0.66}, "O3": {"Vzz_1e21_V_per_m2": 3.95, "asymmetry": 0.05, "isotope": "17O", "quadrupole_coupling_size_MHz": 2.44, "highest_NQR_line_MHz": 0.733}}}, "structure": {"cell": {"a": 5.896, "b": 5.959, "c": 10.191, "beta": 125.24}, "sites": [["Sr", "4e", 0.2383, 0.0403, 0.7484], ["In", "2a", 0, 0, 0], ["Np", "2d", 0.5, 0, 0.5], ["O", "4e", 0.1618, 0.2066, 0.4548], ["O", "4e", 0.2445, 0.712, 0.4517], ["O", "4e", 0.344, 0.0292, 0.2539]], "relaxed_in": "r²SCAN+U (U = 1 eV on Np)", "starting_structure": "a calculated one from the Alexandria database"}, "ground_state": {"method": "r²SCAN+U", "program": "dft", "energy_above_hull_meV_per_atom": 10, "magnetic_order": "antiferromagnetic", "kind_of_order_is_decided_in_this_method": false}, "notes_on_the_results": {"notes": ["In 10²¹ V/m², Vzz comes out as −8.84 (asymmetry 0.78) at Np. That isn't given as a value, since the f shell may be partly filled, and this calculation can't be relied on for which of its orbitals are filled.", "By Löwdin's projections, In's p orbital along the axis of Vzz holds 0.40 electrons, and the two across it 0.41 each on average. These counts move charge from anions to cations, so they compare only between sites with like neighbours, and to about 0.03 electron. In our tests an imbalance of under 0.2 electron followed the gradient poorly.", "The remaining notes are on the crystal's structure and ground state.", "The magnetic order is undecided, since the lowest states are too close to rank with confidence.", "The gap depends on the order: in r²SCAN+U and on the same k-points, another state, with a net moment of 2.0 μB per formula unit, has a gap that is 0.23 eV narrower.", "The electrons with a U may settle in several states, and this is the lowest that a search found in this cell.", "The ground state's band edges weren't searched for again with spin–orbit coupling, so its gap with that may be too wide."]}, "run_times": {"this_property": ["r²SCAN+U single point with electric field gradients (40 atoms, 80 k-points, spin-polarised): 2.0 min on 16 vCPUs (Intel Xeon).", "r²SCAN+U single point (40 atoms, 80 k-points, spin-polarised): 2.7 min on 16 vCPUs (Intel Xeon).", "Together these used 75 vCPU-minutes."]}}